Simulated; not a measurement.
{"material": "amorphous Y₀.₉Ti₀.₁O₁.₅₅ on GaN", "family": "amorphous insulators on GaN and silicon carbide", "design": {"channel": "GaN", "host": "Y", "guest": "Ti", "share": 0.1, "nitrogen": 0}, "what": "one cell of amorphous Y₀.₉Ti₀.₁O₁.₅₅", "formula": "Ti4Y36O62", "method": "Quenched from the melt with the learned potential PET-MAD, which also gave the vibrations, and relaxed with its cell in r²SCAN (our DFT code). The gap with vibrations is from one snapshot, so its difference from the gap at rest is noisy. A gap is at Γ. It passes over one filled level for every 20 anions, and up to as many empty ones that are spread over fewer than ten atoms. The optical permittivity is from r²SCAN in VASP.", "check_against_measurements": {"summary": "Barriers for holes were compared with 18 photoemission values from three groups, mostly of simple oxides on GaN. A change of insulator within one group's values was 0.63 eV off, against 1.03 eV for predicting no change, but among the metal oxides alone it was hardly better than predicting no change. Barriers for electrons failed the same check (1.6 eV off, no better than no change), and oxynitrides, the interface's own dipole and the other properties are unchecked.", "properties": {"barrier for holes": {"bar": "missed, with an error in a change of 0.63 eV, where 0.5 was allowed and predicting no change gives 1.03", "least_change_taken_as_resolved": "0.65 eV"}}, "failed": {"barrier for electrons": "an error in a change of 1.63 eV, against a bar of 0.50 and 1.60 for predicting no change"}}, "known_limit": "Against 12 measured cases on GaN and SiC, ten of this method's conduction edges were within about 0.8 eV, as often high as low. MgO's was about 3 eV too low, and that of an oxide of Al and Ti 1.5 eV too high. So a change in the barrier for electrons between insulators was no better than predicting none.", "caveats": ["By our own rule, a cell is partly crystallised if its cations' strongest Bragg peak is over half a perfect crystal's. Glassy ones have 0.15 to 0.4 of it, and some lie between.", "The hybrid's gaps of these glasses can miss those of real films by about 2 eV either way. Silica's is 9.9 eV against a measured 8.9 (Afanas'ev and Stesmans, 2000), and MgO's barriers on GaN are 2.3 eV for holes and 0.1 for electrons, against a measured 1.2 and 2.8 (Supardan and colleagues, 2019)."], "quench_ps": 13.8, "partly_crystallised": true, "density_g_cm3": 4.939, "optical_permittivity_zz": 3.931, "gap_ev": {"r2scan": 4.099, "hse06": 5.163, "dielectric_dependent_pbe0": 5.942, "dielectric_dependent_pbe0_with_vibrations": 5.802}, "cations": {"Ti": {"anions_around": 4.75, "median_bond_angstrom": 1.905}, "Y": {"anions_around": 6.278, "median_bond_angstrom": 2.302}}, "largest_force_left_ev_angstrom": 0.058, "structure_from_learned_potential": {"lattice_angstrom": [[11.367, 0.0, 0.0], [0.0, 11.367, 0.0], [0.0, 0.0, 11.367]], "sites_fractional": [["O", 0.3633, 0.1211, 0.3713], ["O", 0.0284, 0.0865, 0.2811], ["Y", 0.0352, 0.8946, 0.2665], ["O", 0.478, 0.9, 0.3742], ["Y", 0.959, 0.2844, 0.714], ["Y", 0.5108, 0.556, 0.7073], ["O", 0.6271, 0.7225, 0.1402], ["Y", 0.9579, 0.1312, 0.4485], ["O", 0.3821, 0.796, 0.1505], ["O", 0.803, 0.4771, 0.0998], ["Y", 0.9976, 0.8676, 0.606], ["O", 0.6829, 0.9736, 0.5191], ["Y", 0.4655, 0.3975, 0.131], ["O", 0.7964, 0.2295, 0.0836], ["O", 0.375, 0.1152, 0.8241], ["Y", 0.7013, 0.3194, 0.5538], ["Y", 0.2862, 0.9285, 0.4288], ["Y", 0.2492, 0.7707, 0.7688], ["O", 0.584, 0.2382, 0.1818], ["Y", 0.9853, 0.6988, 0.0166], ["O", 0.8706, 0.9344, 0.7355], ["Y", 0.9904, 0.9993, 0.8856], ["Y", 0.7312, 0.0642, 0.7084], ["Ti", 0.6507, 0.1934, 0.0308], ["O", 0.1221, 0.8112, 0.1019], ["O", 0.9063, 0.1659, 0.8615], ["O", 0.8381, 0.1823, 0.6095], ["O", 0.9063, 0.9208, 0.4289], ["O", 0.1358, 0.9381, 0.771], ["O", 0.8309, 0.5185, 0.3666], ["Y", 0.5065, 0.2692, 0.7928], ["O", 0.0671, 0.2669, 0.534], ["O", 0.9422, 0.4072, 0.8653], ["Y", 0.7366, 0.7714, 0.794], ["O", 0.1099, 0.0989, 0.0148], ["O", 0.3957, 0.0154, 0.5788], ["O", 0.6903, 0.7449, 0.3901], ["O", 0.5966, 0.0388, 0.0667], ["O", 0.1183, 0.5635, 0.108], ["O", 0.612, 0.6068, 0.8734], ["Y", 0.2234, 0.634, 0.5025], ["Y", 0.7515, 0.6079, 0.5254], ["Y", 0.23, 0.3718, 0.6571], ["Ti", 0.1561, 0.4288, 0.2049], ["O", 0.5486, 0.2655, 0.4227], ["O", 0.8625, 0.4476, 0.6074], ["O", 0.1688, 0.351, 0.0382], ["Y", 0.2354, 0.68, 0.2144], ["O", 0.3554, 0.4985, 0.5781], ["Y", 0.9836, 0.5884, 0.7264], ["Y", 0.2071, 0.1606, 0.2434], ["O", 0.8843, 0.7684, 0.1893], ["O", 0.5796, 0.1797, 0.6318], ["O", 0.6251, 0.8379, 0.9417], ["O", 0.868, 0.7131, 0.6352], ["O", 0.1156, 0.6503, 0.8698], ["O", 0.0442, 0.3271, 0.2396], ["O", 0.3485, 0.2442, 0.5904], ["Y", 0.4522, 0.4456, 0.4145], ["Y", 0.2409, 0.5184, 0.9407], ["O", 0.1012, 0.4953, 0.5975], ["O", 0.8356, 0.279, 0.3953], ["O", 0.3711, 0.5576, 0.0759], ["Ti", 0.7466, 0.9022, 0.3976], ["O", 0.6367, 0.1421, 0.8691], ["O", 0.3676, 0.628, 0.8296], ["Y", 0.9737, 0.2773, 0.0108], ["O", 0.8861, 0.8689, 0.9739], ["Y", 0.2328, 0.0782, 0.6746], ["Y", 0.5235, 0.8596, 0.5755], ["O", 0.223, 0.9701, 0.2513], ["Y", 0.253, 0.2086, 0.9388], ["O", 0.8565, 0.6367, 0.8763], ["O", 0.5997, 0.4891, 0.522], ["O", 0.5742, 0.3355, 0.9768], ["O", 0.143, 0.2249, 0.7698], ["Y", 0.2651, 0.934, 0.0671], ["O", 0.6999, 0.9777, 0.267], ["O", 0.1415, 0.522, 0.3413], ["Y", 0.5101, 0.9852, 0.89], ["O", 0.3712, 0.6205, 0.3536], ["Y", 0.9876, 0.4221, 0.44], ["O", 0.1106, 0.7223, 0.6389], ["O", 0.3412, 0.7787, 0.586], ["O", 0.3631, 0.8596, 0.913], ["O", 0.3048, 0.3579, 0.2458], ["O", 0.5817, 0.4817, 0.2554], ["Y", 0.5084, 0.0684, 0.2434], ["Y", 0.7453, 0.4758, 0.908], ["Y", 0.5083, 0.7346, 0.2877], ["Y", 0.7683, 0.6212, 0.2218], ["O", 0.1254, 0.0056, 0.5269], ["Ti", 0.456, 0.1605, 0.5151], ["O", 0.3329, 0.3734, 0.8335], ["O", 0.599, 0.9262, 0.7348], ["O", 0.6358, 0.4004, 0.7416], ["O", 0.1599, 0.7769, 0.3718], ["Y", 0.7426, 0.3458, 0.2458], ["Y", 0.4832, 0.705, 0.9837], ["O", 0.3497, 0.1167, 0.1015], ["Y", 0.7331, 0.8829, 0.0905], ["O", 0.6176, 0.7011, 0.6438]]}, "structure_after_r2scan": {"lattice_angstrom": [[11.062, 0.024, -0.244], [0.024, 11.641, -0.242], [-0.244, -0.242, 11.458]], "sites_fractional": [["O", 0.3605, 0.1125, 0.3714], ["O", 0.0158, 0.0835, 0.2802], ["Y", 0.0302, 0.8935, 0.2679], ["O", 0.4703, 0.8684, 0.3966], ["Y", 0.9594, 0.2822, 0.7167], ["Y", 0.5083, 0.5557, 0.7056], ["O", 0.6294, 0.725, 0.1402], ["Y", 0.9568, 0.1292, 0.4503], ["O", 0.3804, 0.7911, 0.1558], ["O", 0.8047, 0.486, 0.0952], ["Y", 0.9937, 0.8677, 0.6059], ["O", 0.6802, 0.9641, 0.5304], ["Y", 0.4705, 0.4101, 0.1236], ["O", 0.8046, 0.24, 0.0802], ["O", 0.3781, 0.1153, 0.827], ["Y", 0.6997, 0.3169, 0.5495], ["Y", 0.2861, 0.9313, 0.4225], ["Y", 0.2462, 0.7695, 0.7748], ["O", 0.5914, 0.2569, 0.1779], ["Y", 0.9831, 0.6992, 0.0135], ["O", 0.8708, 0.9321, 0.7387], ["Y", 0.9887, 0.0002, 0.8897], ["Y", 0.7343, 0.0667, 0.7108], ["Ti", 0.6549, 0.2011, 0.027], ["O", 0.1233, 0.8086, 0.1029], ["O", 0.9038, 0.1634, 0.853], ["O", 0.8382, 0.1779, 0.604], ["O", 0.9005, 0.9218, 0.4267], ["O", 0.1342, 0.9411, 0.7726], ["O", 0.8377, 0.518, 0.3617], ["Y", 0.5049, 0.2689, 0.7872], ["O", 0.0719, 0.268, 0.5378], ["O", 0.9437, 0.4055, 0.8647], ["Y", 0.7401, 0.7783, 0.796], ["O", 0.107, 0.1162, 0.0224], ["O", 0.3938, 0.0142, 0.5785], ["O", 0.6991, 0.7389, 0.3876], ["O", 0.6068, 0.0524, 0.0695], ["O", 0.1139, 0.5606, 0.1077], ["O", 0.6092, 0.6065, 0.8742], ["Y", 0.2245, 0.6344, 0.504], ["Y", 0.7473, 0.6045, 0.5211], ["Y", 0.2298, 0.3687, 0.6528], ["Ti", 0.1583, 0.4279, 0.201], ["O", 0.542, 0.2523, 0.4173], ["O", 0.8626, 0.4489, 0.6041], ["O", 0.1797, 0.3573, 0.0331], ["Y", 0.2322, 0.6783, 0.2153], ["O", 0.3534, 0.4887, 0.5699], ["Y", 0.9828, 0.5925, 0.7204], ["Y", 0.1914, 0.155, 0.2306], ["O", 0.8861, 0.7716, 0.1844], ["O", 0.5846, 0.179, 0.6288], ["O", 0.6242, 0.8386, 0.9462], ["O", 0.8646, 0.7149, 0.6334], ["O", 0.1136, 0.654, 0.8705], ["O", 0.0461, 0.3205, 0.2191], ["O", 0.3526, 0.2369, 0.6036], ["Y", 0.4456, 0.4416, 0.406], ["Y", 0.2384, 0.5182, 0.9372], ["O", 0.1048, 0.4993, 0.5961], ["O", 0.8379, 0.2826, 0.3945], ["O", 0.3731, 0.5643, 0.0744], ["Ti", 0.7354, 0.8987, 0.4033], ["O", 0.6381, 0.1443, 0.869], ["O", 0.3623, 0.6245, 0.829], ["Y", 0.9794, 0.2817, 0.0074], ["O", 0.8843, 0.8717, 0.9739], ["Y", 0.2325, 0.0757, 0.6786], ["Y", 0.5176, 0.8524, 0.5859], ["O", 0.2137, 0.9718, 0.2496], ["Y", 0.2584, 0.2092, 0.9416], ["O", 0.8559, 0.6361, 0.8684], ["O", 0.6001, 0.4817, 0.5183], ["O", 0.5724, 0.3368, 0.9727], ["O", 0.1438, 0.2229, 0.7722], ["Y", 0.2732, 0.9245, 0.0761], ["O", 0.6795, 0.9742, 0.2768], ["O", 0.1395, 0.5141, 0.3409], ["Y", 0.5138, 0.9882, 0.8954], ["O", 0.37, 0.6145, 0.3547], ["Y", 0.9893, 0.4196, 0.4451], ["O", 0.1063, 0.7226, 0.6367], ["O", 0.3419, 0.7684, 0.6051], ["O", 0.3657, 0.8613, 0.9174], ["O", 0.3145, 0.3631, 0.2415], ["O", 0.5872, 0.4922, 0.2558], ["Y", 0.5157, 0.1043, 0.2454], ["Y", 0.7468, 0.4792, 0.9029], ["Y", 0.5107, 0.7224, 0.2888], ["Y", 0.7756, 0.6267, 0.2219], ["O", 0.1198, 0.0041, 0.5274], ["Ti", 0.4534, 0.1538, 0.5174], ["O", 0.3327, 0.3736, 0.8318], ["O", 0.6043, 0.9283, 0.7436], ["O", 0.6341, 0.3996, 0.7391], ["O", 0.1593, 0.7771, 0.3702], ["Y", 0.7587, 0.3596, 0.2407], ["Y", 0.4849, 0.7069, 0.9834], ["O", 0.3518, 0.1112, 0.1068], ["Y", 0.7317, 0.8852, 0.0977], ["O", 0.6162, 0.6966, 0.6458]]}, "run_times": ["r²SCAN and HSE06 on the channel's crystal in our DFT code (4 atoms): 11 s on 16 vCPUs (Intel Xeon).", "melt, quench and vibrations of the glass with PET-MAD, 6 runs (102 atoms): 833 to 969 s each on 4 vCPUs (Intel Xeon).", "r²SCAN relaxation of the glass in our DFT code, 6 runs (102 atoms): 126 to 508 s each on 16 vCPUs (AMD EPYC, Intel Xeon).", "levels of the glass in our DFT code, once with HSE06 and twice with dielectric-dependent PBE0, 6 runs (102 atoms): 222 to 388 s each on 16 vCPUs (AMD EPYC, Intel Xeon).", "melt and quench of the insulator on the channel with PET-MAD, 10 runs (279 atoms): 524 to 1,206 s each on 16 vCPUs (AMD EPYC, Intel Xeon).", "r²SCAN relaxation of the stack in our DFT code, 10 runs (369 atoms): 256 to 1,077 s each on 16 vCPUs (AMD EPYC, Intel Xeon)."]}